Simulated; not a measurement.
{"series": "A molecule breaks one of a surface atom's bonds (the etchant: HF; the surface: α-cristobalite SiO₂(101) with 4.9 F per nm²; the site: 1; the bond: to *O (a back bond); the atom's end groups: F₃; the atom's bonds to the solid: 1; the earlier steps: 2 × HF)", "what_changes": "the proton's relay", "about": "These values are gathered from the members' own records, and the series may have further members that aren't given here. A pair of members is compared in the methods that have both. The methods disagree on it if two put it in opposite orders, each by more than any stated margin, and it's otherwise too close to tell if one is within that margin. Signs are counted likewise. A percentage is null where the mean size is within the margin. Agreement between methods doesn't show that they're right.", "quantities": [{"quantity": "the barrier from the lowest earlier minimum on the surface to the saddle, in eV", "methods_and_checks": [{"for": ["HF"], "about": "Plane-wave PAW DFT on slabs in VASP 6.6.1, with no zero-point terms. A learned potential proposed the structures, r²SCAN+rVV10 converged them, and any other method is a single point on those. Where 17 saddles from the same search were set against experiments, mostly for small molecules on silicon and metals, r²SCAN+rVV10's energy from the gas was off by 0.38 eV on average (70% of their mean size), and too low in 16. Against seven measured activation energies of eliminations from silanes, halodisilanes and germanes in the gas, r²SCAN+rVV10 with zero-point terms was off by 0.18 eV on average (8%), and missed our mark on the changes between like reactions (0.28 eV off, or about 100% of their mean size). On those molecules ωB97M-V (7%) and CCSD(T) (5%) met our marks. The highest step of one atom's removal didn't predict the measured activation energies of eight whole etches of Si and SiO₂, and missed our mark. Three of those, all by halogens or their atoms, had a stage for which no path to a stable product was found, and the other five were off by 0.8 eV on average (about 80%). These checks, and any counts of repeated searches, are from calculations in our DFT code, another code. The quickest 26 of 28 steps that were searched afresh in both codes had the same sort of outcome, though in one a search found only a part of the path. Their r²SCAN+rVV10 barriers and other energies differed by a mean 0.018 eV (under 2%), and by at most 0.05 eV but for two reaction energies (0.13 and 0.28 eV), whose searches probably found different products. The other 2 weren't compared. RPBE has no dispersion term, so can put a state that dispersion binds, as it does a large adsorbed molecule, far too high. The methods' agreement is therefore also counted without it."}, {"for": ["H₂O", "NH₃", "none"], "about": "Plane-wave PAW DFT on slabs in VASP 6.6.1, with no zero-point terms. A learned potential proposed the structures, r²SCAN+rVV10 converged them, and any other method is a single point on those. Where 17 saddles from the same search were set against experiments, mostly for small molecules on silicon and metals, r²SCAN+rVV10's energy from the gas was off by 0.38 eV on average (70% of their mean size), and too low in 16. Against seven measured activation energies of eliminations from silanes, halodisilanes and germanes in the gas, r²SCAN+rVV10 with zero-point terms was off by 0.18 eV on average (8%), and missed our mark on the changes between like reactions (0.28 eV off, or about 100% of their mean size). On those molecules ωB97M-V (7%) and CCSD(T) (5%) met our marks. The highest step of one atom's removal didn't predict the measured activation energies of eight whole etches of Si and SiO₂, and missed our mark. Three of those, all by halogens or their atoms, had a stage for which no path to a stable product was found, and the other five were off by 0.8 eV on average (about 80%). These checks, and any counts of repeated searches, are from calculations in our DFT code, another code. The quickest 26 of 28 steps that were searched afresh in both codes had the same sort of outcome, though in one a search found only a part of the path. Their r²SCAN+rVV10 barriers and other energies differed by a mean 0.018 eV (under 2%), and by at most 0.05 eV but for two reaction energies (0.13 and 0.28 eV), whose searches probably found different products. The other 2 weren't compared. RPBE has no dispersion term, so can put a state that dispersion binds, as it does a large adsorbed molecule, far too high. The methods' agreement is therefore also counted without it. A value “on a cluster” is a hybrid's on the slab, corrected to the named method on a cluster that is cut from it, and so isn't independent of that hybrid's."}], "members": [{"member": "HF", "note": "A proton is held on the way by the surface's own O, so the surface helps this path as a base or a relay would. The relay gives its proton to a neighbouring silanol, which delivers it at the saddle. ", "r²SCAN+rVV10": 1.02, "HSE06-D3(BJ)": 1.05, "rev-vdW-DF2": 1.03, "RPBE": 1.25}, {"member": "H₂O", "note": "Only a later part of the step has a saddle."}, {"member": "NH₃", "note": "Its own record lists a doubt. Its path starts with one bond already parted, for which no saddle was located.", "r²SCAN+rVV10": 0.45, "CCSD(T) on a cluster": 0.46, "HSE06-D3(BJ)": 0.46, "rev-vdW-DF2": 0.39, "RPBE": 0.41, "ωB97M-V on a cluster": 0.49}, {"member": "none", "r²SCAN+rVV10": 1.25, "CCSD(T) on a cluster": 1.43, "HSE06-D3(BJ)": 1.28, "rev-vdW-DF2": 1.2, "RPBE": 1.31, "ωB97M-V on a cluster": 1.32}], "agreement": {"margin": 0.03, "all methods but RPBE and CCSD(T) on a cluster and ωB97M-V on a cluster": {"on_each_member's_sign": {"agree": 3, "disagree": 0}, "on_each_pair's_order": {"agree": 3, "disagree": 0}}, "all methods": {"on_each_member's_sign": {"agree": 3, "disagree": 0}, "on_each_pair's_order": {"agree": 3, "disagree": 0}}, "HSE06-D3(BJ) against r²SCAN+rVV10": {"on_each_member's_sign": {"agree": 3, "disagree": 0}, "on_each_pair's_order": {"agree": 3, "disagree": 0}, "mean_difference": 0.0233, "mean_absolute_difference_as_percent_of_the_mean_size": 2.6, "mean_absolute_difference_in_changes_between_members_as_percent_of_their_mean_size": 2.5}, "rev-vdW-DF2 against r²SCAN+rVV10": {"on_each_member's_sign": {"agree": 3, "disagree": 0}, "on_each_pair's_order": {"agree": 3, "disagree": 0}, "mean_difference": -0.0333, "mean_absolute_difference_as_percent_of_the_mean_size": 4.4, "mean_absolute_difference_in_changes_between_members_as_percent_of_their_mean_size": 8.8}, "RPBE against r²SCAN+rVV10": {"on_each_member's_sign": {"agree": 3, "disagree": 0}, "on_each_pair's_order": {"agree": 3, "disagree": 0}, "mean_difference": 0.0833, "mean_absolute_difference_as_percent_of_the_mean_size": 12.1, "mean_absolute_difference_in_changes_between_members_as_percent_of_their_mean_size": 33.8}, "CCSD(T) on a cluster against r²SCAN+rVV10": {"on_each_member's_sign": {"agree": 2, "disagree": 0}, "on_each_pair's_order": {"agree": 1, "disagree": 0}, "mean_difference": 0.095, "mean_absolute_difference_as_percent_of_the_mean_size": 11.2, "mean_absolute_difference_in_changes_between_members_as_percent_of_their_mean_size": 21.2}, "ωB97M-V on a cluster against r²SCAN+rVV10": {"on_each_member's_sign": {"agree": 2, "disagree": 0}, "on_each_pair's_order": {"agree": 1, "disagree": 0}, "mean_difference": 0.055, "mean_absolute_difference_as_percent_of_the_mean_size": 6.5, "mean_absolute_difference_in_changes_between_members_as_percent_of_their_mean_size": 3.8}}}, {"quantity": "the largest rise on the whole way from the reactants to the products, any desorption included, in eV", "methods_and_checks": [{"for": ["HF"], "about": "Plane-wave PAW DFT on slabs in VASP 6.6.1, with no zero-point terms. A learned potential proposed the structures, r²SCAN+rVV10 converged them, and any other method is a single point on those. Where 17 saddles from the same search were set against experiments, mostly for small molecules on silicon and metals, r²SCAN+rVV10's energy from the gas was off by 0.38 eV on average (70% of their mean size), and too low in 16. Against seven measured activation energies of eliminations from silanes, halodisilanes and germanes in the gas, r²SCAN+rVV10 with zero-point terms was off by 0.18 eV on average (8%), and missed our mark on the changes between like reactions (0.28 eV off, or about 100% of their mean size). On those molecules ωB97M-V (7%) and CCSD(T) (5%) met our marks. The highest step of one atom's removal didn't predict the measured activation energies of eight whole etches of Si and SiO₂, and missed our mark. Three of those, all by halogens or their atoms, had a stage for which no path to a stable product was found, and the other five were off by 0.8 eV on average (about 80%). These checks, and any counts of repeated searches, are from calculations in our DFT code, another code. The quickest 26 of 28 steps that were searched afresh in both codes had the same sort of outcome, though in one a search found only a part of the path. Their r²SCAN+rVV10 barriers and other energies differed by a mean 0.018 eV (under 2%), and by at most 0.05 eV but for two reaction energies (0.13 and 0.28 eV), whose searches probably found different products. The other 2 weren't compared. RPBE has no dispersion term, so can put a state that dispersion binds, as it does a large adsorbed molecule, far too high. The methods' agreement is therefore also counted without it."}, {"for": ["H₂O", "NH₃", "none"], "about": "Plane-wave PAW DFT on slabs in VASP 6.6.1, with no zero-point terms. A learned potential proposed the structures, r²SCAN+rVV10 converged them, and any other method is a single point on those. Where 17 saddles from the same search were set against experiments, mostly for small molecules on silicon and metals, r²SCAN+rVV10's energy from the gas was off by 0.38 eV on average (70% of their mean size), and too low in 16. Against seven measured activation energies of eliminations from silanes, halodisilanes and germanes in the gas, r²SCAN+rVV10 with zero-point terms was off by 0.18 eV on average (8%), and missed our mark on the changes between like reactions (0.28 eV off, or about 100% of their mean size). On those molecules ωB97M-V (7%) and CCSD(T) (5%) met our marks. The highest step of one atom's removal didn't predict the measured activation energies of eight whole etches of Si and SiO₂, and missed our mark. Three of those, all by halogens or their atoms, had a stage for which no path to a stable product was found, and the other five were off by 0.8 eV on average (about 80%). These checks, and any counts of repeated searches, are from calculations in our DFT code, another code. The quickest 26 of 28 steps that were searched afresh in both codes had the same sort of outcome, though in one a search found only a part of the path. Their r²SCAN+rVV10 barriers and other energies differed by a mean 0.018 eV (under 2%), and by at most 0.05 eV but for two reaction energies (0.13 and 0.28 eV), whose searches probably found different products. The other 2 weren't compared. RPBE has no dispersion term, so can put a state that dispersion binds, as it does a large adsorbed molecule, far too high. The methods' agreement is therefore also counted without it. A value “on a cluster” is a hybrid's on the slab, corrected to the named method on a cluster that is cut from it, and so isn't independent of that hybrid's."}], "members": [{"member": "HF", "note": "A proton is held on the way by the surface's own O, so the surface helps this path as a base or a relay would. The relay gives its proton to a neighbouring silanol, which delivers it at the saddle. ", "r²SCAN+rVV10": 1.02, "HSE06-D3(BJ)": 1.05, "rev-vdW-DF2": 1.03, "RPBE": 1.25}, {"member": "H₂O", "note": "Only a later part of the step has a saddle."}, {"member": "NH₃", "note": "Its own record lists a doubt. Its path starts with one bond already parted, for which no saddle was located. It includes the relay's own desorption.", "r²SCAN+rVV10": 1.64, "CCSD(T) on a cluster": 1.32, "HSE06-D3(BJ)": 1.45, "rev-vdW-DF2": 1.43, "RPBE": 0.41, "ωB97M-V on a cluster": 1.47}, {"member": "none", "r²SCAN+rVV10": 1.25, "CCSD(T) on a cluster": 1.43, "HSE06-D3(BJ)": 1.28, "rev-vdW-DF2": 1.2, "RPBE": 1.39, "ωB97M-V on a cluster": 1.32}], "agreement": {"margin": 0.03, "all methods but RPBE and CCSD(T) on a cluster and ωB97M-V on a cluster": {"on_each_member's_sign": {"agree": 3, "disagree": 0}, "on_each_pair's_order": {"agree": 3, "disagree": 0}}, "all methods": {"on_each_member's_sign": {"agree": 3, "disagree": 0}, "on_each_pair's_order": {"agree": 1, "disagree": 2}}, "HSE06-D3(BJ) against r²SCAN+rVV10": {"on_each_member's_sign": {"agree": 3, "disagree": 0}, "on_each_pair's_order": {"agree": 3, "disagree": 0}, "mean_difference": -0.0433, "mean_absolute_difference_as_percent_of_the_mean_size": 6.4, "mean_absolute_difference_in_changes_between_members_as_percent_of_their_mean_size": 35.5}, "rev-vdW-DF2 against r²SCAN+rVV10": {"on_each_member's_sign": {"agree": 3, "disagree": 0}, "on_each_pair's_order": {"agree": 3, "disagree": 0}, "mean_difference": -0.0833, "mean_absolute_difference_as_percent_of_the_mean_size": 6.9, "mean_absolute_difference_in_changes_between_members_as_percent_of_their_mean_size": 35.5}, "RPBE against r²SCAN+rVV10": {"on_each_member's_sign": {"agree": 3, "disagree": 0}, "on_each_pair's_order": {"agree": 1, "disagree": 2}, "mean_difference": -0.287, "mean_absolute_difference_as_percent_of_the_mean_size": 40.9, "mean_absolute_difference_in_changes_between_members_as_percent_of_their_mean_size": 235.5}, "CCSD(T) on a cluster against r²SCAN+rVV10": {"on_each_member's_sign": {"agree": 2, "disagree": 0}, "on_each_pair's_order": {"agree": 0, "disagree": 1}, "mean_difference": -0.07, "mean_absolute_difference_as_percent_of_the_mean_size": 17.3, "mean_absolute_difference_in_changes_between_members_as_percent_of_their_mean_size": 128.2}, "ωB97M-V on a cluster against r²SCAN+rVV10": {"on_each_member's_sign": {"agree": 2, "disagree": 0}, "on_each_pair's_order": {"agree": 1, "disagree": 0}, "mean_difference": -0.05, "mean_absolute_difference_as_percent_of_the_mean_size": 8.3, "mean_absolute_difference_in_changes_between_members_as_percent_of_their_mean_size": 61.5}}}, {"quantity": "the saddle's energy from the gas, in eV", "methods_and_checks": [{"for": ["HF"], "about": "Plane-wave PAW DFT on slabs in VASP 6.6.1, with no zero-point terms. A learned potential proposed the structures, r²SCAN+rVV10 converged them, and any other method is a single point on those. Where 17 saddles from the same search were set against experiments, mostly for small molecules on silicon and metals, r²SCAN+rVV10's energy from the gas was off by 0.38 eV on average (70% of their mean size), and too low in 16. Against seven measured activation energies of eliminations from silanes, halodisilanes and germanes in the gas, r²SCAN+rVV10 with zero-point terms was off by 0.18 eV on average (8%), and missed our mark on the changes between like reactions (0.28 eV off, or about 100% of their mean size). On those molecules ωB97M-V (7%) and CCSD(T) (5%) met our marks. The highest step of one atom's removal didn't predict the measured activation energies of eight whole etches of Si and SiO₂, and missed our mark. Three of those, all by halogens or their atoms, had a stage for which no path to a stable product was found, and the other five were off by 0.8 eV on average (about 80%). These checks, and any counts of repeated searches, are from calculations in our DFT code, another code. The quickest 26 of 28 steps that were searched afresh in both codes had the same sort of outcome, though in one a search found only a part of the path. Their r²SCAN+rVV10 barriers and other energies differed by a mean 0.018 eV (under 2%), and by at most 0.05 eV but for two reaction energies (0.13 and 0.28 eV), whose searches probably found different products. The other 2 weren't compared. RPBE has no dispersion term, so can put a state that dispersion binds, as it does a large adsorbed molecule, far too high. The methods' agreement is therefore also counted without it."}, {"for": ["H₂O", "NH₃", "none"], "about": "Plane-wave PAW DFT on slabs in VASP 6.6.1, with no zero-point terms. A learned potential proposed the structures, r²SCAN+rVV10 converged them, and any other method is a single point on those. Where 17 saddles from the same search were set against experiments, mostly for small molecules on silicon and metals, r²SCAN+rVV10's energy from the gas was off by 0.38 eV on average (70% of their mean size), and too low in 16. Against seven measured activation energies of eliminations from silanes, halodisilanes and germanes in the gas, r²SCAN+rVV10 with zero-point terms was off by 0.18 eV on average (8%), and missed our mark on the changes between like reactions (0.28 eV off, or about 100% of their mean size). On those molecules ωB97M-V (7%) and CCSD(T) (5%) met our marks. The highest step of one atom's removal didn't predict the measured activation energies of eight whole etches of Si and SiO₂, and missed our mark. Three of those, all by halogens or their atoms, had a stage for which no path to a stable product was found, and the other five were off by 0.8 eV on average (about 80%). These checks, and any counts of repeated searches, are from calculations in our DFT code, another code. The quickest 26 of 28 steps that were searched afresh in both codes had the same sort of outcome, though in one a search found only a part of the path. Their r²SCAN+rVV10 barriers and other energies differed by a mean 0.018 eV (under 2%), and by at most 0.05 eV but for two reaction energies (0.13 and 0.28 eV), whose searches probably found different products. The other 2 weren't compared. RPBE has no dispersion term, so can put a state that dispersion binds, as it does a large adsorbed molecule, far too high. The methods' agreement is therefore also counted without it. A value “on a cluster” is a hybrid's on the slab, corrected to the named method on a cluster that is cut from it, and so isn't independent of that hybrid's."}], "members": [{"member": "HF", "note": "A proton is held on the way by the surface's own O, so the surface helps this path as a base or a relay would. The relay gives its proton to a neighbouring silanol, which delivers it at the saddle. ", "r²SCAN+rVV10": -0.06, "HSE06-D3(BJ)": 0.21, "rev-vdW-DF2": 0.14, "RPBE": 1.13}, {"member": "H₂O", "note": "Only a later part of the step has a saddle."}, {"member": "NH₃", "note": "Its own record lists a doubt. Its path starts with one bond already parted, for which no saddle was located.", "r²SCAN+rVV10": -1.37, "CCSD(T) on a cluster": -1.03, "HSE06-D3(BJ)": -1.15, "rev-vdW-DF2": -1.23, "RPBE": -0.3, "ωB97M-V on a cluster": -1.15}, {"member": "none", "r²SCAN+rVV10": 0.81, "CCSD(T) on a cluster": 1.11, "HSE06-D3(BJ)": 0.97, "rev-vdW-DF2": 0.88, "RPBE": 1.39, "ωB97M-V on a cluster": 0.98}], "agreement": {"margin": 0.03, "all methods but RPBE and CCSD(T) on a cluster and ωB97M-V on a cluster": {"on_each_member's_sign": {"agree": 2, "disagree": 1}, "on_each_pair's_order": {"agree": 3, "disagree": 0}}, "all methods": {"on_each_member's_sign": {"agree": 2, "disagree": 1}, "on_each_pair's_order": {"agree": 3, "disagree": 0}}, "HSE06-D3(BJ) against r²SCAN+rVV10": {"on_each_member's_sign": {"agree": 2, "disagree": 1}, "on_each_pair's_order": {"agree": 3, "disagree": 0}, "mean_difference": 0.217, "mean_absolute_difference_as_percent_of_the_mean_size": 29.0, "mean_absolute_difference_in_changes_between_members_as_percent_of_their_mean_size": 5.0}, "rev-vdW-DF2 against r²SCAN+rVV10": {"on_each_member's_sign": {"agree": 2, "disagree": 1}, "on_each_pair's_order": {"agree": 3, "disagree": 0}, "mean_difference": 0.137, "mean_absolute_difference_as_percent_of_the_mean_size": 18.3, "mean_absolute_difference_in_changes_between_members_as_percent_of_their_mean_size": 6.0}, "RPBE against r²SCAN+rVV10": {"on_each_member's_sign": {"agree": 2, "disagree": 1}, "on_each_pair's_order": {"agree": 3, "disagree": 0}, "mean_difference": 0.947, "mean_absolute_difference_as_percent_of_the_mean_size": 126.8, "mean_absolute_difference_in_changes_between_members_as_percent_of_their_mean_size": 28.0}, "CCSD(T) on a cluster against r²SCAN+rVV10": {"on_each_member's_sign": {"agree": 2, "disagree": 0}, "on_each_pair's_order": {"agree": 1, "disagree": 0}, "mean_difference": 0.32, "mean_absolute_difference_as_percent_of_the_mean_size": 29.4, "mean_absolute_difference_in_changes_between_members_as_percent_of_their_mean_size": 1.8}, "ωB97M-V on a cluster against r²SCAN+rVV10": {"on_each_member's_sign": {"agree": 2, "disagree": 0}, "on_each_pair's_order": {"agree": 1, "disagree": 0}, "mean_difference": 0.195, "mean_absolute_difference_as_percent_of_the_mean_size": 17.9, "mean_absolute_difference_in_changes_between_members_as_percent_of_their_mean_size": 2.3}}}, {"quantity": "the adsorption energy, in eV", "methods_and_checks": [{"for": ["HF"], "about": "Plane-wave PAW DFT on slabs in VASP 6.6.1, with no zero-point terms. A learned potential proposed the structures, r²SCAN+rVV10 converged them, and any other method is a single point on those. Where 17 saddles from the same search were set against experiments, mostly for small molecules on silicon and metals, r²SCAN+rVV10's energy from the gas was off by 0.38 eV on average (70% of their mean size), and too low in 16. Against seven measured activation energies of eliminations from silanes, halodisilanes and germanes in the gas, r²SCAN+rVV10 with zero-point terms was off by 0.18 eV on average (8%), and missed our mark on the changes between like reactions (0.28 eV off, or about 100% of their mean size). On those molecules ωB97M-V (7%) and CCSD(T) (5%) met our marks. The highest step of one atom's removal didn't predict the measured activation energies of eight whole etches of Si and SiO₂, and missed our mark. Three of those, all by halogens or their atoms, had a stage for which no path to a stable product was found, and the other five were off by 0.8 eV on average (about 80%). These checks, and any counts of repeated searches, are from calculations in our DFT code, another code. The quickest 26 of 28 steps that were searched afresh in both codes had the same sort of outcome, though in one a search found only a part of the path. Their r²SCAN+rVV10 barriers and other energies differed by a mean 0.018 eV (under 2%), and by at most 0.05 eV but for two reaction energies (0.13 and 0.28 eV), whose searches probably found different products. The other 2 weren't compared. RPBE has no dispersion term, so can put a state that dispersion binds, as it does a large adsorbed molecule, far too high. The methods' agreement is therefore also counted without it."}, {"for": ["H₂O", "none"], "about": "Plane-wave PAW DFT on slabs in VASP 6.6.1, with no zero-point terms. A learned potential proposed the structures, r²SCAN+rVV10 converged them, and any other method is a single point on those. Where 17 saddles from the same search were set against experiments, mostly for small molecules on silicon and metals, r²SCAN+rVV10's energy from the gas was off by 0.38 eV on average (70% of their mean size), and too low in 16. Against seven measured activation energies of eliminations from silanes, halodisilanes and germanes in the gas, r²SCAN+rVV10 with zero-point terms was off by 0.18 eV on average (8%), and missed our mark on the changes between like reactions (0.28 eV off, or about 100% of their mean size). On those molecules ωB97M-V (7%) and CCSD(T) (5%) met our marks. The highest step of one atom's removal didn't predict the measured activation energies of eight whole etches of Si and SiO₂, and missed our mark. Three of those, all by halogens or their atoms, had a stage for which no path to a stable product was found, and the other five were off by 0.8 eV on average (about 80%). These checks, and any counts of repeated searches, are from calculations in our DFT code, another code. The quickest 26 of 28 steps that were searched afresh in both codes had the same sort of outcome, though in one a search found only a part of the path. Their r²SCAN+rVV10 barriers and other energies differed by a mean 0.018 eV (under 2%), and by at most 0.05 eV but for two reaction energies (0.13 and 0.28 eV), whose searches probably found different products. The other 2 weren't compared. RPBE has no dispersion term, so can put a state that dispersion binds, as it does a large adsorbed molecule, far too high. The methods' agreement is therefore also counted without it. A value “on a cluster” is a hybrid's on the slab, corrected to the named method on a cluster that is cut from it, and so isn't independent of that hybrid's."}], "members": [{"member": "HF", "r²SCAN+rVV10": -1.08, "HSE06-D3(BJ)": -0.83, "rev-vdW-DF2": -0.89, "RPBE": -0.11}, {"member": "H₂O", "note": "Its own record lists a doubt. Its path starts with one bond already parted, for which no saddle was located.", "r²SCAN+rVV10": -1.24, "CCSD(T) on a cluster": -0.93, "HSE06-D3(BJ)": -1.02, "rev-vdW-DF2": -1.06, "RPBE": -0.27, "ωB97M-V on a cluster": -0.98}, {"member": "none", "r²SCAN+rVV10": -0.44, "CCSD(T) on a cluster": -0.32, "HSE06-D3(BJ)": -0.32, "rev-vdW-DF2": -0.32, "RPBE": 0.08, "ωB97M-V on a cluster": -0.35}], "agreement": {"margin": 0.03, "all methods but RPBE and CCSD(T) on a cluster and ωB97M-V on a cluster": {"on_each_member's_sign": {"agree": 3, "disagree": 0}, "on_each_pair's_order": {"agree": 3, "disagree": 0}}, "all methods": {"on_each_member's_sign": {"agree": 2, "disagree": 1}, "on_each_pair's_order": {"agree": 3, "disagree": 0}}, "HSE06-D3(BJ) against r²SCAN+rVV10": {"on_each_member's_sign": {"agree": 3, "disagree": 0}, "on_each_pair's_order": {"agree": 3, "disagree": 0}, "mean_difference": 0.197, "mean_absolute_difference_as_percent_of_the_mean_size": 21.4, "mean_absolute_difference_in_changes_between_members_as_percent_of_their_mean_size": 16.3}, "rev-vdW-DF2 against r²SCAN+rVV10": {"on_each_member's_sign": {"agree": 3, "disagree": 0}, "on_each_pair's_order": {"agree": 3, "disagree": 0}, "mean_difference": 0.163, "mean_absolute_difference_as_percent_of_the_mean_size": 17.8, "mean_absolute_difference_in_changes_between_members_as_percent_of_their_mean_size": 8.8}, "RPBE against r²SCAN+rVV10": {"on_each_member's_sign": {"agree": 2, "disagree": 1}, "on_each_pair's_order": {"agree": 3, "disagree": 0}, "mean_difference": 0.82, "mean_absolute_difference_as_percent_of_the_mean_size": 89.1, "mean_absolute_difference_in_changes_between_members_as_percent_of_their_mean_size": 56.3}, "CCSD(T) on a cluster against r²SCAN+rVV10": {"on_each_member's_sign": {"agree": 2, "disagree": 0}, "on_each_pair's_order": {"agree": 1, "disagree": 0}, "mean_difference": 0.215, "mean_absolute_difference_as_percent_of_the_mean_size": 25.6, "mean_absolute_difference_in_changes_between_members_as_percent_of_their_mean_size": 23.7}, "ωB97M-V on a cluster against r²SCAN+rVV10": {"on_each_member's_sign": {"agree": 2, "disagree": 0}, "on_each_pair's_order": {"agree": 1, "disagree": 0}, "mean_difference": 0.175, "mean_absolute_difference_as_percent_of_the_mean_size": 20.8, "mean_absolute_difference_in_changes_between_members_as_percent_of_their_mean_size": 21.2}}}, {"quantity": "the reaction energy, in eV", "methods_and_checks": [{"for": ["HF"], "about": "Plane-wave PAW DFT on slabs in VASP 6.6.1, with no zero-point terms. A learned potential proposed the structures, r²SCAN+rVV10 converged them, and any other method is a single point on those. Where 17 saddles from the same search were set against experiments, mostly for small molecules on silicon and metals, r²SCAN+rVV10's energy from the gas was off by 0.38 eV on average (70% of their mean size), and too low in 16. Against seven measured activation energies of eliminations from silanes, halodisilanes and germanes in the gas, r²SCAN+rVV10 with zero-point terms was off by 0.18 eV on average (8%), and missed our mark on the changes between like reactions (0.28 eV off, or about 100% of their mean size). On those molecules ωB97M-V (7%) and CCSD(T) (5%) met our marks. The highest step of one atom's removal didn't predict the measured activation energies of eight whole etches of Si and SiO₂, and missed our mark. Three of those, all by halogens or their atoms, had a stage for which no path to a stable product was found, and the other five were off by 0.8 eV on average (about 80%). These checks, and any counts of repeated searches, are from calculations in our DFT code, another code. The quickest 26 of 28 steps that were searched afresh in both codes had the same sort of outcome, though in one a search found only a part of the path. Their r²SCAN+rVV10 barriers and other energies differed by a mean 0.018 eV (under 2%), and by at most 0.05 eV but for two reaction energies (0.13 and 0.28 eV), whose searches probably found different products. The other 2 weren't compared. RPBE has no dispersion term, so can put a state that dispersion binds, as it does a large adsorbed molecule, far too high. The methods' agreement is therefore also counted without it. A relay comes back unchanged, so it can't change this energy. Any differences here only show which forms of the surface and the product each case's search found."}, {"for": ["H₂O", "NH₃", "none"], "about": "Plane-wave PAW DFT on slabs in VASP 6.6.1, with no zero-point terms. A learned potential proposed the structures, r²SCAN+rVV10 converged them, and any other method is a single point on those. Where 17 saddles from the same search were set against experiments, mostly for small molecules on silicon and metals, r²SCAN+rVV10's energy from the gas was off by 0.38 eV on average (70% of their mean size), and too low in 16. Against seven measured activation energies of eliminations from silanes, halodisilanes and germanes in the gas, r²SCAN+rVV10 with zero-point terms was off by 0.18 eV on average (8%), and missed our mark on the changes between like reactions (0.28 eV off, or about 100% of their mean size). On those molecules ωB97M-V (7%) and CCSD(T) (5%) met our marks. The highest step of one atom's removal didn't predict the measured activation energies of eight whole etches of Si and SiO₂, and missed our mark. Three of those, all by halogens or their atoms, had a stage for which no path to a stable product was found, and the other five were off by 0.8 eV on average (about 80%). These checks, and any counts of repeated searches, are from calculations in our DFT code, another code. The quickest 26 of 28 steps that were searched afresh in both codes had the same sort of outcome, though in one a search found only a part of the path. Their r²SCAN+rVV10 barriers and other energies differed by a mean 0.018 eV (under 2%), and by at most 0.05 eV but for two reaction energies (0.13 and 0.28 eV), whose searches probably found different products. The other 2 weren't compared. RPBE has no dispersion term, so can put a state that dispersion binds, as it does a large adsorbed molecule, far too high. The methods' agreement is therefore also counted without it. A value “on a cluster” is a hybrid's on the slab, corrected to the named method on a cluster that is cut from it, and so isn't independent of that hybrid's. A relay comes back unchanged, so it can't change this energy. Any differences here only show which forms of the surface and the product each case's search found."}], "members": [{"member": "HF", "note": "It's to the lowest product found. The path's own is -0.08 eV in r²SCAN+rVV10.", "r²SCAN+rVV10": -0.18, "HSE06-D3(BJ)": -0.16, "rev-vdW-DF2": -0.19, "RPBE": -0.54}, {"member": "H₂O", "note": "Its own record lists a doubt.", "r²SCAN+rVV10": -0.13, "CCSD(T) on a cluster": -0.11, "HSE06-D3(BJ)": -0.1, "rev-vdW-DF2": -0.17, "RPBE": -0.53, "ωB97M-V on a cluster": -0.12}, {"member": "NH₃", "note": "Its own record lists a doubt.", "r²SCAN+rVV10": -0.18, "CCSD(T) on a cluster": -0.17, "HSE06-D3(BJ)": -0.16, "rev-vdW-DF2": -0.19, "RPBE": -0.54, "ωB97M-V on a cluster": -0.18}, {"member": "none", "note": "It's to the lowest product found. The path's own is -0.08 eV in r²SCAN+rVV10.", "r²SCAN+rVV10": -0.18, "HSE06-D3(BJ)": -0.14, "rev-vdW-DF2": -0.21, "RPBE": -0.56}], "agreement": {"margin": 0.03, "all methods but RPBE and CCSD(T) on a cluster and ωB97M-V on a cluster": {"on_each_member's_sign": {"agree": 4, "disagree": 0}, "on_each_pair's_order": {"agree": 1, "disagree": 0, "too_close_to_tell": 5}}, "all methods": {"on_each_member's_sign": {"agree": 4, "disagree": 0}, "on_each_pair's_order": {"agree": 0, "disagree": 0, "too_close_to_tell": 6}}, "HSE06-D3(BJ) against r²SCAN+rVV10": {"on_each_member's_sign": {"agree": 4, "disagree": 0}, "on_each_pair's_order": {"agree": 3, "disagree": 0, "too_close_to_tell": 3}, "mean_difference": 0.0275, "mean_absolute_difference_as_percent_of_the_mean_size": 16.4, "mean_absolute_difference_in_changes_between_members_as_percent_of_their_mean_size": null}, "rev-vdW-DF2 against r²SCAN+rVV10": {"on_each_member's_sign": {"agree": 4, "disagree": 0}, "on_each_pair's_order": {"agree": 1, "disagree": 0, "too_close_to_tell": 5}, "mean_difference": -0.0225, "mean_absolute_difference_as_percent_of_the_mean_size": 13.4, "mean_absolute_difference_in_changes_between_members_as_percent_of_their_mean_size": null}, "RPBE against r²SCAN+rVV10": {"on_each_member's_sign": {"agree": 4, "disagree": 0}, "on_each_pair's_order": {"agree": 0, "disagree": 0, "too_close_to_tell": 6}, "mean_difference": -0.375, "mean_absolute_difference_as_percent_of_the_mean_size": 223.9, "mean_absolute_difference_in_changes_between_members_as_percent_of_their_mean_size": null}, "CCSD(T) on a cluster against r²SCAN+rVV10": {"on_each_member's_sign": {"agree": 2, "disagree": 0}, "on_each_pair's_order": {"agree": 1, "disagree": 0}, "mean_difference": 0.015, "mean_absolute_difference_as_percent_of_the_mean_size": 9.7, "mean_absolute_difference_in_changes_between_members_as_percent_of_their_mean_size": 20.0}, "ωB97M-V on a cluster against r²SCAN+rVV10": {"on_each_member's_sign": {"agree": 2, "disagree": 0}, "on_each_pair's_order": {"agree": 1, "disagree": 0}, "mean_difference": 0.005, "mean_absolute_difference_as_percent_of_the_mean_size": 3.2, "mean_absolute_difference_in_changes_between_members_as_percent_of_their_mean_size": 20.0}}}]}